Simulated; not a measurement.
{"compound": "ZnCl2", "formula": "Cl2Zn", "g_per_mol": 136.3, "ligands_with_charges_guessed_from_their_bond_lengths": {"Cl": "[Cl-]"}, "crystal": "The start is a measured structure (Brehler, 1961, Zeitschrift fuer Kristallographie, Kristallgeometrie, Kristallphysik, Kristallchemie (-144,1977) 115 373; COD 8103829). As it's used here, it's in P4_2/nmc and is made of endless layers, with 2 Cl2Zn in a primitive cell.", "method": "Plane-wave PAW DFT in VASP 6.6.1, at 520 eV, without spin–orbit coupling. rev-vdW-DF2 relaxed the crystal, with its cell and in its starting symmetry unless a mode at Γ proved clearly unstable, and the free molecule. r²SCAN-D4, r²SCAN+rVV10 and, in all but the dearest crystals, PBE0-D4 are single points on those structures. The compound is taken to stay this crystal and to evaporate whole: melting, other crystal forms, the loss of a ligand and decomposition weren't calculated, so a value doesn't show that it can be sublimed. Each molecule is in a cube that keeps it over 9 Å from its images, with a dipole correction. The crystal's k-mesh is 4×4×2 for its energies, in a primitive cell of 3.7×3.7×10.7 Å. PBE0's exact exchange is cut off at 7 Å in both phases. No other size of molecule was tried in the vapour. Every method shares rev-vdW-DF2's harmonic vibrations. The crystal has no thermal expansion or disorder, which overstates the entropy of sublimation and the pressure. The gas is ideal, with one conformer and any mirror image. Above its melting point the real pressure is the liquid's, which is lower. The vibrations come from finite differences, of 0.015 Å in the gas and 0.015 Å in the crystal, in a cell of 54 atoms at one k-point, with Phonopy and no dipole–dipole correction. Imaginary modes count as real, and none as under 8 cm⁻¹.", "known_errors": ["In a check against measurements, rev-vdW-DF2 met our marks for enthalpies and temperatures, but missed our mark for changes between like compounds. They're mostly halides, carbonyls, cyclopentadienyls and β-diketonates, with no amide or alkoxide. Some vibrations, single points and gases' shapes were redone after its first scores.", "On 69 measured crystals the enthalpy's mean error was 13% in rev-vdW-DF2, 13% in r²SCAN-D4, 19% in r²SCAN+rVV10 and 11% in PBE0-D4, with biases of +8%, +3%, +17% and +3%. Part of that is the measurements', as two of one compound differ by 13% on average, in the 39 that have several. In rev-vdW-DF2 the change between 92 like pairs was off by 14 kJ/mol (81% of its mean size), with the right sign in 40 of the 53 changes of 10 kJ/mol or more.", "On 29, the kelvins at which a measured pressure is reached were off by 8%, 12%, 8% and 12%, in that order of methods, and the pressures by a mean 1.0, 1.6, 1.0 and 1.7 powers of ten. For the 16 metal-organics, hypothetical packings included, log10 of the calculated pressure over the measured one averaged +1.2, +1.9, +0.1 and +2.4, and 9 M(acac)3's entropies of sublimation were 12 to 20% too high, which r²SCAN+rVV10's high enthalpies offset.", "Hypothetical packings were off by 24% in 25 enthalpies and 15% in 6 temperatures, in rev-vdW-DF2. The worst temperature, ZrBr4's, was off by -44%.", "A second DFT program, our DFT code, repeated 44 early crystals' static energies on the same structures. It differed by a mean 1.5% in r²SCAN+rVV10, but was always lower in rev-vdW-DF2: by 4 to 7% for compounds with carbon, and by up to 18% for halides.", "In small crystals, 680 eV (six tested) or finer grids (five) moved the static energies by 0.6% at most. Another 3 Å on the least vacuum and the mesh's least repeat (eleven) moved them by up to 0.3%, or 2% in SbI3. A larger cell for the vibrations moved six crystals' entropies by up to 1.6%, and their lowest optical modes by up to 7%, but in 39 whose first cell had forces of over 0.04 eV/Å it moved the entropy by up to 6%, and in 17 of those a low mode by 10 to 58%. ", "For a random 30 early molecules of over 35 atoms, a longer search of the gas's shapes, from another seed, gained at most 0.6 kJ/mol (0.3% of the static energy). "], "spin": {"net_unpaired_electrons": "0", "about": "No other spin of the crystal's own molecule was calculated."}, "sublimation": [{"change": "ZnCl2, crystal → ZnCl2, gas", "static_energy_kJ_per_mol": {"rev-vdW-DF2": 132.2, "r²SCAN-D4": 149.3, "r²SCAN+rVV10": 157.3, "PBE0-D4": 148.2, "range": "25.1 kJ/mol, 17% of their mean size"}, "enthalpy_at_298_K_kJ_per_mol": {"rev-vdW-DF2": 128.7, "r²SCAN-D4": 145.9, "r²SCAN+rVV10": 153.8, "PBE0-D4": 144.7, "range": "25.1 kJ/mol, 18% of their mean size"}, "entropy_at_298_K_and_1_bar_J_per_mol_K": 165, "zero_point_change_kJ_per_mol": -2.5}, {"change": "2 ZnCl2, crystal → Zn2Cl4 (the dimer), gas", "static_energy_kJ_per_mol": {"rev-vdW-DF2": 193.0, "r²SCAN-D4": 207.0, "r²SCAN+rVV10": 219.4, "PBE0-D4": 209.8, "range": "26.4 kJ/mol, 13% of their mean size"}, "enthalpy_at_298_K_kJ_per_mol": {"rev-vdW-DF2": 188.0, "r²SCAN-D4": 202.0, "r²SCAN+rVV10": 214.5, "PBE0-D4": 204.9, "range": "26.5 kJ/mol, 13% of their mean size"}, "entropy_at_298_K_and_1_bar_J_per_mol_K": 216, "zero_point_change_kJ_per_mol": -3.6}], "vapour_pressure_over_the_crystal": {"°C": [25, 275, 325, 375], "log10_Pa": {"r²SCAN-D4": [-11.9, -0.4, 0.8, 1.7], "r²SCAN+rVV10": [-13.3, -1.1, 0.1, 1.1], "PBE0-D4": [-11.7, -0.3, 0.9, 1.8]}, "K_at_which_it_is_133_Pa_(1_Torr)": {"rev-vdW-DF2": 591, "r²SCAN-D4": 671, "r²SCAN+rVV10": 709, "PBE0-D4": 666, "range": "118 K, 18% of their mean size"}, "share_of_the_molecules_there": {"ZnCl2": {"rev-vdW-DF2": 1.0, "r²SCAN-D4": 0.98, "r²SCAN+rVV10": 0.99, "PBE0-D4": 0.99}, "Zn2Cl4 (the dimer)": {"rev-vdW-DF2": 0.0024, "r²SCAN-D4": 0.017, "r²SCAN+rVV10": 0.013, "PBE0-D4": 0.0077}}}, "parts_of_the_first_static_energy_kJ_per_mol": {"the_D4_term_of_r²SCAN-D4": 21.9, "the_D4_term_of_PBE0-D4": 50.9}, "in_rev-vdW-DF2": {"crystal": {"density_g_per_cm3": 3.122, "lowest_optical_modes_at_Γ_cm-1": "37 37 48 76 76 83 83 232 243 250 250 256", "space_group": "P4_2/nmc", "hall_symbol": "P 4n 2n -1n", "cell_Å_and_degrees": [3.681, 3.681, 10.7, 90.0, 90.0, 90.0], "fractional_sites": "Zn 0.0000 0.0000 0.0000; Cl 0.0000 0.5000 0.1279"}, "gas": {"ZnCl2": {"search": "The learned potential OrbMol-v2 relaxed 16 shaken starts, with its groups turned and its ligands swung about the metal. DFT relaxed the shape that it has in the crystal's start, and the potential's lowest. They ended within 0.3 kJ/mol.", "net_unpaired_electrons": 0, "ligand_atoms_at_bonding_distance": "Zn has 2 Cl", "dipole_D": 0.01, "symmetry_within_0.3_Å": {"symmetry_number": 2}, "lowest_modes_cm-1": "107 107 352 504", "structure_Å": "Zn 0.000 -0.001 0.001; Cl 1.131 1.303 1.146; Cl -1.130 -1.301 -1.148"}, "Zn2Cl4 (the dimer)": {"search": "The learned potential OrbMol-v2 relaxed 40 shaken starts, with its groups turned and its ligands swung about the metal. DFT relaxed the shape that it has in the crystal's start, and the potential's lowest. They ended within 0.3 kJ/mol.", "net_unpaired_electrons": 0, "ligand_atoms_at_bonding_distance": "Zn has 3 Cl (×2)", "dipole_D": 0.0, "symmetry_within_0.3_Å": {"symmetry_number": 4}, "lowest_modes_cm-1": "25 54 63 88 112 120 217 254 279 295 419 432", "structure_Å": "Zn 0.608 1.027 1.010; Zn -0.608 -1.027 -1.010; Cl 1.424 2.404 2.364; Cl -1.033 -0.559 1.191; Cl -1.424 -2.404 -2.364; Cl 1.033 0.559 -1.191"}}}, "run_times": ["rev-vdW-DF2 relaxation of a crystal and its cell in VASP (6 atoms): 22 s on 16 vCPUs (AMD EPYC).", "rev-vdW-DF2 force constants of a crystal by finite differences in VASP (54 atoms): 150 s on 16 vCPUs (AMD EPYC).", "phonons and free energies from the force constants, in Phonopy (6 atoms): 3 s on 4 vCPUs (AMD EPYC).", "single points on a crystal, up to r²SCAN+rVV10, in VASP (6 atoms): 58 s on 16 vCPUs (AMD EPYC).", "single points on a crystal, up to PBE0, in VASP (6 atoms): 104 s on 16 vCPUs (Intel Xeon).", "a search of a molecule's shapes, with the learned potential OrbMol-v2, 2 runs (3 to 6 atoms): 13 to 27 s each on 8 vCPUs (AMD EPYC).", "rev-vdW-DF2 relaxation of a molecule in VASP, 4 runs (3 to 6 atoms): 157 to 539 s each on 16 vCPUs (AMD EPYC, Intel Xeon).", "rev-vdW-DF2 force constants of a molecule by finite differences in VASP, 2 runs (3 to 6 atoms): 424 to 668 s each on 16 vCPUs (AMD EPYC).", "single points on a molecule, up to r²SCAN+rVV10, in VASP, 2 runs (3 to 6 atoms): 165 to 240 s each on 16 vCPUs (AMD EPYC).", "single points on a molecule, up to PBE0, in VASP, 2 runs (3 to 6 atoms): 61 to 75 s each on 16 vCPUs (AMD EPYC, Intel Xeon)."]}